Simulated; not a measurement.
{"formula": "MnFeO(BO3)", "space_group": "Pnma", "property": "refractive index and optical absorption", "method": {"name": "r²SCAN+U by independent particles, moved to HSE06's gap, without excitons, local fields, phonons or spin–orbit coupling", "program": "dft", "known_error": "We have no test on magnets, and in our tests on 54 other crystals with direct gaps over 1.2 eV, it missed the refractive index measured below the gap by 3% on average."}, "notes": ["In a magnet one shift for all transitions is crude, and those within an ion's own shell, which colour many such crystals, are missing.", "The onsets share the error of HSE06's gap. In our tests on 44 magnetic insulators of 3d metals, HSE06 missed the measured gap, mostly an edge of absorption, by 0.7 eV on average, and was usually too wide.", "The remaining notes are on the crystal's structure and ground state.", "In our tests on oxides, the gap in r²SCAN with a U missed measured ones by 0.5 eV on average, and was about as often too wide as too narrow.", "r²SCAN+U can choose the wrong magnetic order, or give one to a crystal that really has none."], "structure": {"cell": {"a": 9.55, "b": 3.158, "c": 9.454}, "sites": [["Mn", "4c", 0.0977, 0.25, 0.1823], ["Fe", "4c", 0.116, 0.25, 0.564], ["B", "4c", 0.1733, 0.25, 0.8678], ["O", "4c", 0.0047, 0.25, 0.3842], ["O", "4c", 0.0325, 0.25, 0.8729], ["O", "4c", 0.2432, 0.25, 0.7387], ["O", "4c", 0.2495, 0.25, 0.994]], "relaxed_in": "r²SCAN+U (U = 1.7 eV on Mn and 2.5 eV on Fe)", "starting_structure": "a calculated one from the Materials Project"}, "values": {"refractive_index_at_long_wavelengths": 2.12, "electronic_permittivity": 4.49, "refractive_index_at_589_nm": 2.51, "refractive_index_at_589_nm_by_polarisation": {"along a": 2.53, "along b": 2.35, "along c": 2.63}, "birefringence_at_long_wavelengths": 0.112, "birefringence_at_589_nm": 0.287, "abbe_number": null, "onset_of_direct_absorption_at_1_per_μm_eV": 1.84, "onset_above_band_gap_eV": 0.32, "onset_of_direct_absorption_at_10_per_μm_eV": 2.27, "direct_absorption_at_589_nm_per_μm": 4.2, "efficiency_of_an_ideal_solar_cell_0.5_μm_thick_by_direct_absorption_percent": 21.4}, "ground_state": {"method": "r²SCAN+U", "program": "dft", "energy_above_hull_meV_per_atom": 10, "magnetic_order": "ferrimagnetic"}, "notes_on_the_results": {"notes": ["Every transition is moved up by 0.75 eV, which makes the least direct gap 1.52 eV, as in HSE06. That is also its band gap.", "The transition across r²SCAN+U's least direct gap, at Γ, is forbidden or nearly so: its Kane energy 2|p|²/m is under 0.01 eV. No transition at that point up to 3.0 eV higher has a mean Kane energy of 1 eV.", "Direct absorption that is under 1 per μm, but can still matter in a thick piece, begins at the least direct gap of 1.52 eV.", "Some polarisation reaches 1 per μm at 1.81 eV, and at 1.98 eV all of them do, a spread of 0.17 eV. By axis, it is first reached at 1.81 eV along a, 1.88 eV along b and 1.98 eV along c.", "Up to 9 eV, the mean ε₂, smoothed by 0.1 eV, has 5 peaks, of which the lowest in energy and the most prominent are 3.0 at 2.5 eV, 2.6 at 3.7 eV, 2.5 at 5.6 eV and 2.9 at 7.1 eV.", "Light of 589 nm lies above the direct gap, so the index there is the real part of a complex one, which we haven't tested and which can change fast with the wavelength. The mean index doesn't rise from 656 nm to 486, where it is 2.41 and 2.21, so it has no Abbe number.", "Sunlight (AM1.5G) offers 28.2 mA/cm² above the band gap of 1.52 eV, of which a film 500 nm thick on a mirror, with no reflection at its front, absorbs 19.2. With only the radiative loss of a perfect absorber with that gap, a film's efficiency would be 21.4%."]}, "run_times": {"this_property": ["HSE06 single point with band energies (28 atoms, 32 k-points, bands at 1 k-point, spin-polarised): 71 s on 16 vCPUs (AMD EPYC).", "r²SCAN+U single point with independent-particle optics (28 atoms, 144 k-points, 72-point k-mesh for the optics, 225 bands, k·p interpolation between the k-points, spin-polarised): 84 s on 16 vCPUs (AMD EPYC).", "r²SCAN+U single point with independent-particle optics (28 atoms, 144 k-points, 1 k-point for the optics, 75 empty bands, spin-polarised): 56 s on 16 vCPUs (AMD EPYC).", "Together these used 56 vCPU-minutes."]}}